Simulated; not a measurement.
{"formula": "FeTiTe", "space_group": "F-43m", "property": "effective masses", "method": {"name": "r²SCAN without spin–orbit coupling or phonons, as the bare bands' conductivity masses, averaged over each edge's carriers at 300 K", "program": "The DFT code and BoltzTraP2 26.3.1", "known_error": "We have no test on the edges of a gap that may lie between d levels, whose masses depend strongly on the functional."}, "notes": ["The distance to the next band is the least at one k-point, among the states within 0.1 eV of the edge.", "Spin–orbit coupling on its heavy atoms can change the masses markedly.", "Spin–orbit coupling splits a degenerate valence top, and in our tests on nine cubic crystals made the holes' density-of-states mass 1.8 times lighter.", "The remaining notes are on the crystal's structure and ground state.", "The gap in r²SCAN is typically 20 to 30% too narrow, by our tests.", "r²SCAN puts the magnetic metals Cr, Fe and Co too low in energy beside many of their compounds, so this crystal's energy above the hull may be too high."], "structure": {"cell": {"a": 5.844}, "sites": [["Fe", "4a", 0, 0, 0], ["Ti", "4c", 0.25, 0.25, 0.25], ["Te", "4d", 0.75, 0.75, 0.75]], "relaxed_in": "r²SCAN", "starting_structure": "a calculated one from the Materials Project"}, "values": {"electron_mass_mₑ": 0.74, "electron_density_of_states_mass_mₑ": 1.5, "effective_density_of_conduction_states_at_300_K_per_cm3": 4.7e+19, "conduction_bottom_at": "X", "distance_to_the_next_conduction_band_eV": 0.19, "hole_mass_mₑ": 1.3, "hole_density_of_states_mass_mₑ": 4.9, "effective_density_of_valence_states_at_300_K_per_cm3": 2.7e+20, "valence_top_at": "L", "distance_to_the_next_valence_band_eV": 0.0}, "ground_state": {"method": "r²SCAN", "program": "dft", "energy_above_hull_meV_per_atom": 150, "magnetic_order": "none"}, "notes_on_the_results": {"notes": ["Two bands meet at the valence top."]}, "run_times": {"this_property": ["r²SCAN single point with band energies, 5 runs (3 atoms, 6×6×6 k-mesh): from 5 s (bands at 45 k-points) to 11 s (bands at 320 k-points) on 4 vCPUs (AMD EPYC), summing to 44 s.", "BoltzTraP2, band interpolation and Boltzmann transport (3 atoms, 5 bands, 398 irreducible k-points): 11 s on 4 vCPUs (Intel Xeon).", "Together these used 3.7 vCPU-minutes."]}}